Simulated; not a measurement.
{"formula": "Na2W2O7", "space_group": "Cmc2_1", "property": "orbital make-up of the electronic states", "method": {"name": "r²SCAN, with Löwdin's projections of the states", "program": "our DFT code", "known_error": "In our tests on 61 crystals, our DFT code and VASP agreed within 0.05 eV on a centre and 1 point on a share nine times in ten, but another choice of orbitals often changes a share by 10 to 60% of itself, and typically moves a centre by 0.1 eV, or by 0.3 for an early metal's d and 0.7 for a metal's p."}, "notes": ["Our DFT code projects the states on free atoms' orbitals, made orthogonal by Löwdin's method, and our own script averages over energy, so counts and shares are approximate.", "A shell's centre is the mean energy of the middle 80% of its filled states, over all its element's atoms, and its marks are the means around their 10% and 90% points. Its count includes its share of the bonds, so a formally empty shell has one too.", "What a shell has below the lowest energy that is counted, as in the 2s bands of N, O and F, is left out, so its count can be short.", "Energies are from the valence-band top, and states are counted down to −12 eV. A shell may have gaps between its marks, so its centre is a mean and needn't be a level. Weight in a distant band can pull a mark far out, and the centre too.", "The shares of the highest filled and the lowest empty state are means over any states that are degenerate with them. Those within 0.3 eV can differ, since a flatter band nearby can outweigh that state.", "The rest of the states lies in shells that aren't named, such as most elements' outer s, or in no orbital, as between the atoms. Most metals' empty p shells aren't projected on, so their neighbours' counts and shares take in part of that weight.", "These states are calculated without spin–orbit coupling, which would split W 5d.", "The remaining notes are on the crystal's structure and ground state.", "A real form can lie above another if it is made at high pressure or temperature. DFT can also misrank two forms, as r²SCAN puts rutile above anatase, and hcp Co above bcc.", "The gap in r²SCAN is typically 20 to 30% too narrow, by our tests."], "structure": {"cell": {"a": 3.797, "b": 26.664, "c": 5.458}, "sites": [["Na", "4a", 0, 0.0505, 0], ["Na", "4a", 0, 0.2149, 0.4523], ["W", "4a", 0, 0.3405, 0.478], ["W", "4a", 0, 0.4447, 1.0033], ["O", "4a", 0, 0.0476, 0.526], ["O", "4a", 0, 0.147, 1.0024], ["O", "4a", 0, 0.29, 0.6891], ["O", "4a", 0, 0.3064, 0.206], ["O", "4a", 0, 0.3915, 0.809], ["O", "4a", 0, 0.4101, 0.3057], ["O", "4a", 0, 0.4911, 0.7428]], "relaxed_in": "r²SCAN", "starting_structure": "a calculated one from the Materials Project"}, "values": {"filled_shells": {"W 5d": {"electrons_per_atom": 3.1, "centre_eV": -4.34, "lower_mark_eV": -6.0, "upper_mark_eV": -2.6}, "O 2p": {"electrons_per_atom": 4.9, "centre_eV": -2.51, "lower_mark_eV": -5.3, "upper_mark_eV": -0.6}}, "shares_within_0.3_eV_of_the_valence_band_top_percent": {"O 2p": 99, "the rest": 1}, "shares_within_0.3_eV_of_the_conduction_band_bottom_percent": {"W 5d": 70, "O 2p": 28, "the rest": 2}, "shares_of_the_highest_filled_state_percent": {"O 2p": 99, "the rest": 1}, "shares_of_the_lowest_empty_state_percent": {"W 5d": 70, "O 2p": 29, "the rest": 1}}, "ground_state": {"method": "r²SCAN", "program": "our DFT code", "energy_above_hull_meV_per_atom": 9, "magnetic_order": "none"}, "notes_on_the_results": {"notes": ["The remaining notes are on the crystal's structure and ground state.", "The crystal lies 9 meV per atom above another structure of this formula, a measured one (COD 2106575) in space group Cmce."]}, "run_times": {"this_property": ["Our DFT code, r²SCAN single point with density of states (22 atoms, 245 k-points, 2,250-point k-mesh for the density of states): 2.1 min on 16 vCPUs (AMD EPYC)."]}}